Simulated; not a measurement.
{"series": "H₂ in amorphous films", "what_changes": "the film", "about": "These values are gathered from the members' own records, and the series may have further members that aren't given here. A pair of members is compared in the methods that have both. The methods disagree on it if two put it in opposite orders, each by more than any stated margin, and it's otherwise too close to tell if one is within that margin. Signs are counted likewise. A percentage is null where the mean size is within the margin. Agreement between methods doesn't show that they're right.", "quantities": [{"quantity": "the energy of solution at the lowest site, above the free gas, in eV", "methods_and_checks": ["Plane-wave PAW DFT in VASP 6.6.1, at Γ, as medians over up to five periodic amorphous cells of about 100 to 150 atoms, each with one whole, neutral molecule or atom of the gas. The cells were quenched by a learned potential, or built by bond switching with an assumed chemistry, and then relaxed by DFT. A learned potential proposed the sites and paths, with N₂ standing in for O₂ and NO, and r²SCAN+rVV10 converged those that decide. The other methods are single points at its structures, and r²SCAN alone lacks long-range dispersion. There is no zero-point or thermal term. Only the whole gas is followed. One that reacts with a film may be held more tightly, or pass through in another form, which these values leave out. r²SCAN+rVV10's medians, with zero-point energy, were compared with measurements by marks that were set beforehand. For He, Ne, H₂, O₂, Ar and N₂ in plain, melt-quenched amorphous SiO₂ they're 0.07 eV from silica glass's heats of solution on average, and five bind too strongly. That passes the mark of 0.1 eV, but is 64% of their mean size, so it shows little more than that they're small. SiO₂ of ordinary density that was built by bond switching does the same. No other member was checked."], "members": [{"member": "amorphous AlN", "note": "In 5 of 5 cells, r²SCAN+rVV10 gives 0.63, 0.14, 0.30, 0.58 and 0.66. Doubts: the gas sometimes reacted with the film in DFT.", "r²SCAN+rVV10": 0.58, "PBE0-D3(BJ)": 0.4}, {"member": "amorphous Al₂O₃", "note": "In 5 of 5 cells, r²SCAN+rVV10 gives 0.08, 0.17, -0.06, 0.00 and 0.17.", "r²SCAN+rVV10": 0.08, "rev-vdW-DF2": 0.15, "PBE0-D3(BJ)": 0.03, "r²SCAN": 0.2}, {"member": "amorphous Al₂SiO₅", "note": "In 5 of 5 cells, r²SCAN+rVV10 gives 0.03, -0.13, -0.20, -0.07 and 0.02. Doubts: the film settled round the gas.", "r²SCAN+rVV10": -0.07, "rev-vdW-DF2": -0.02, "PBE0-D3(BJ)": -0.09, "r²SCAN": 0.04}, {"member": "amorphous Al₃O₃N", "note": "In 5 of 5 cells, r²SCAN+rVV10 gives 0.35, 0.59, 0.41, 0.33 and 0.03. Doubts: the gas sometimes reacted with the film in the learned potential.", "r²SCAN+rVV10": 0.35, "rev-vdW-DF2": 0.44, "PBE0-D3(BJ)": 0.26, "r²SCAN": 0.47}, {"member": "amorphous As₂Se₃", "note": "In 5 of 5 cells, r²SCAN+rVV10 gives -0.07, -0.07, -0.05, -0.11 and -0.09.", "r²SCAN+rVV10": -0.07, "rev-vdW-DF2": -0.07, "PBE0-D3(BJ)": -0.14, "r²SCAN": 0.02}, {"member": "amorphous CaMgSi₂O₆", "note": "In 5 of 5 cells, r²SCAN+rVV10 gives 0.01, 0.00, -0.05, -0.08 and -0.21.", "r²SCAN+rVV10": -0.05, "rev-vdW-DF2": 0.01, "PBE0-D3(BJ)": -0.06, "r²SCAN": 0.07}, {"member": "amorphous Ga₂O₃", "note": "In 5 of 5 cells, r²SCAN+rVV10 gives -0.12, 0.03, 0.23, 0.06 and 0.26. Doubts: the gas sometimes reacted with the film in the learned potential; a relaxation failed.", "r²SCAN+rVV10": 0.06, "rev-vdW-DF2": 0.15, "PBE0-D3(BJ)": 0.04, "r²SCAN": 0.19}, {"member": "amorphous GeO₂", "note": "In 5 of 5 cells, r²SCAN+rVV10 gives -0.15, -0.11, -0.13, -0.15 and -0.16.", "r²SCAN+rVV10": -0.15, "rev-vdW-DF2": -0.13, "PBE0-D3(BJ)": -0.14, "r²SCAN": -0.06}, {"member": "amorphous GeSe", "note": "In 5 of 5 cells, r²SCAN+rVV10 gives -0.13, 0.02, -0.10, 0.14 and -0.01.", "r²SCAN+rVV10": -0.01, "rev-vdW-DF2": -0.01, "PBE0-D3(BJ)": -0.07, "r²SCAN": 0.09}, {"member": "amorphous GeSe₂", "note": "In 5 of 5 cells, r²SCAN+rVV10 gives -0.12, -0.12, -0.10, -0.11 and -0.11.", "r²SCAN+rVV10": -0.11, "rev-vdW-DF2": -0.13, "PBE0-D3(BJ)": -0.16, "r²SCAN": -0.03}, {"member": "amorphous GeS₂", "note": "In 5 of 5 cells, r²SCAN+rVV10 gives -0.12, -0.10, -0.10, -0.10 and -0.11.", "r²SCAN+rVV10": -0.1, "rev-vdW-DF2": -0.12, "PBE0-D3(BJ)": -0.14, "r²SCAN": -0.02}, {"member": "amorphous HfAl₂O₅", "note": "In 5 of 5 cells, r²SCAN+rVV10 gives 0.54, 0.34, 0.22, 0.24 and 0.13. Doubts: the gas sometimes reacted with the film in the learned potential.", "r²SCAN+rVV10": 0.24, "PBE0-D3(BJ)": 0.19, "r²SCAN": 0.36}, {"member": "amorphous HfO₂", "note": "In 5 of 5 cells, r²SCAN+rVV10 gives 0.36, 0.58, -0.05, 0.11 and 0.21. Doubts: the gas sometimes reacted with the film in the learned potential.", "r²SCAN+rVV10": 0.21, "rev-vdW-DF2": 0.32, "PBE0-D3(BJ)": 0.13}, {"member": "amorphous HfSiO₄", "note": "In 5 of 5 cells, r²SCAN+rVV10 gives -0.09, -0.16, -0.29, -0.16 and -0.21.", "r²SCAN+rVV10": -0.16, "rev-vdW-DF2": -0.17, "PBE0-D3(BJ)": -0.19, "r²SCAN": -0.07}, {"member": "amorphous Hf₂Si₂O₅N₂", "note": "In 5 of 5 cells, r²SCAN+rVV10 gives 0.02, -0.29, -0.01, -0.12 and -0.11.", "r²SCAN+rVV10": -0.11, "rev-vdW-DF2": -0.02, "PBE0-D3(BJ)": -0.14, "r²SCAN": 0.0}, {"member": "amorphous InGaZnO₄", "note": "In 5 of 5 cells, r²SCAN+rVV10 gives 0.23, 0.30, -0.11, 0.19 and 0.01. Doubts: the gas sometimes reacted with the film in the learned potential; a relaxation failed.", "r²SCAN+rVV10": 0.19, "rev-vdW-DF2": 0.31, "PBE0-D3(BJ)": 0.16, "r²SCAN": 0.32}, {"member": "amorphous In₂O₃", "note": "In 5 of 5 cells, r²SCAN+rVV10 gives 0.36, 0.54, 0.58, -0.09 and -0.02. Doubts: the gas sometimes reacted with the film in DFT.", "r²SCAN+rVV10": 0.36, "rev-vdW-DF2": 0.47, "r²SCAN": 0.48}, {"member": "amorphous LaAlO₃", "note": "In 5 of 5 cells, r²SCAN+rVV10 gives 0.08, 0.06, -0.02, -0.06 and -0.01. Doubts: a relaxation failed; a relaxation is unfinished.", "r²SCAN+rVV10": -0.01, "rev-vdW-DF2": 0.03, "PBE0-D3(BJ)": -0.04, "r²SCAN": 0.11}, {"member": "amorphous La₂Si₂O₇", "note": "In 5 of 5 cells, r²SCAN+rVV10 gives -0.05, -0.09, -0.24, -0.12 and 0.08.", "r²SCAN+rVV10": -0.09, "rev-vdW-DF2": -0.03, "PBE0-D3(BJ)": -0.1, "r²SCAN": 0.03}, {"member": "amorphous MgAl₂O₄", "note": "In 5 of 5 cells, r²SCAN+rVV10 gives 0.19, -0.04, 0.29, 0.12 and -0.08.", "r²SCAN+rVV10": 0.12, "rev-vdW-DF2": 0.18, "PBE0-D3(BJ)": 0.07, "r²SCAN": 0.24}, {"member": "amorphous MgSiO₃", "note": "In 5 of 5 cells, r²SCAN+rVV10 gives -0.14, -0.14, 0.03, -0.14 and -0.09.", "r²SCAN+rVV10": -0.14, "rev-vdW-DF2": -0.08, "PBE0-D3(BJ)": -0.16, "r²SCAN": -0.02}, {"member": "amorphous Na₂Si₂O₅", "note": "In 5 of 5 cells, r²SCAN+rVV10 gives -0.17, -0.14, -0.14, -0.18 and -0.18.", "r²SCAN+rVV10": -0.17, "rev-vdW-DF2": -0.1, "PBE0-D3(BJ)": -0.19, "r²SCAN": -0.07}, {"member": "amorphous Nb₂O₅", "note": "In 5 of 5 cells, r²SCAN+rVV10 gives -0.14, -0.07, -0.17, -0.16 and -0.20.", "r²SCAN+rVV10": -0.16, "rev-vdW-DF2": -0.1, "PBE0-D3(BJ)": -0.2, "r²SCAN": -0.05}, {"member": "amorphous Sc₂O₃", "note": "In 5 of 5 cells, r²SCAN+rVV10 gives 0.67, 0.41, 0.10, 0.14 and 0.48. Doubts: the gas sometimes reacted with the film in the learned potential.", "r²SCAN+rVV10": 0.41, "PBE0-D3(BJ)": 0.32}, {"member": "amorphous SiBCN with 8% H", "note": "In 5 of 5 cells, r²SCAN+rVV10 gives -0.19, -0.18, -0.16, -0.19 and -0.16. Doubts: the gas sometimes reacted with the film in the learned potential.", "r²SCAN+rVV10": -0.18, "rev-vdW-DF2": -0.19, "PBE0-D3(BJ)": -0.2, "r²SCAN": -0.06}, {"member": "amorphous SiOCN with 11% H", "note": "In 5 of 5 cells, r²SCAN+rVV10 gives -0.14, -0.14, -0.14, -0.13 and -0.14.", "r²SCAN+rVV10": -0.14, "rev-vdW-DF2": -0.15, "PBE0-D3(BJ)": -0.16, "r²SCAN": -0.05}, {"member": "amorphous SiO₂", "note": "In 5 of 5 cells, r²SCAN+rVV10 gives -0.12, -0.11, -0.14, -0.12 and -0.14.", "r²SCAN+rVV10": -0.12, "rev-vdW-DF2": -0.14, "PBE0-D3(BJ)": -0.15, "r²SCAN": -0.04}, {"member": "amorphous SiO₂ of low density", "note": "In 5 of 5 cells, r²SCAN+rVV10 gives -0.12, -0.10, -0.11, -0.11 and -0.12.", "r²SCAN+rVV10": -0.11, "rev-vdW-DF2": -0.12, "PBE0-D3(BJ)": -0.14, "r²SCAN": -0.04}, {"member": "amorphous SiO₂ of ordinary density, built by bond switching", "note": "In 5 of 5 cells, r²SCAN+rVV10 gives -0.13, -0.12, -0.12, -0.14 and -0.13.", "r²SCAN+rVV10": -0.13, "rev-vdW-DF2": -0.12, "PBE0-D3(BJ)": -0.15, "r²SCAN": -0.04}, {"member": "amorphous SiO₂ with one OH group to six Si", "note": "In 5 of 5 cells, r²SCAN+rVV10 gives -0.12, -0.13, -0.13, -0.13 and -0.14.", "r²SCAN+rVV10": -0.13, "rev-vdW-DF2": -0.14, "PBE0-D3(BJ)": -0.15, "r²SCAN": -0.04}, {"member": "amorphous SiOₓ with x = 1.5", "note": "In 5 of 5 cells, r²SCAN+rVV10 gives -0.14, -0.15, -0.14, -0.15 and -0.13.", "r²SCAN+rVV10": -0.14, "rev-vdW-DF2": -0.14, "PBE0-D3(BJ)": -0.16, "r²SCAN": -0.05}, {"member": "amorphous SiOₓ with x = 1.75", "note": "In 5 of 5 cells, r²SCAN+rVV10 gives -0.14, -0.14, -0.13, -0.13 and -0.13.", "r²SCAN+rVV10": -0.13, "rev-vdW-DF2": -0.14, "PBE0-D3(BJ)": -0.16, "r²SCAN": -0.05}, {"member": "amorphous Si₂N₂O", "note": "In 5 of 5 cells, r²SCAN+rVV10 gives -0.12, 0.00, -0.07, 0.03 and -0.19.", "r²SCAN+rVV10": -0.07, "rev-vdW-DF2": -0.05, "PBE0-D3(BJ)": -0.12, "r²SCAN": 0.05}, {"member": "amorphous Si₃N₄", "note": "In 5 of 5 cells, r²SCAN+rVV10 gives -0.01, 0.34, 0.05, 0.01 and 0.17. Doubts: the gas sometimes reacted with the film in the learned potential.", "r²SCAN+rVV10": 0.05, "rev-vdW-DF2": 0.08, "PBE0-D3(BJ)": -0.04, "r²SCAN": 0.18}, {"member": "amorphous Si₄O₅N₂", "note": "In 5 of 5 cells, r²SCAN+rVV10 gives -0.15, -0.13, -0.15, -0.11 and -0.12.", "r²SCAN+rVV10": -0.13, "rev-vdW-DF2": -0.12, "PBE0-D3(BJ)": -0.14, "r²SCAN": -0.03}, {"member": "amorphous SnO₂", "note": "In 5 of 5 cells, r²SCAN+rVV10 gives 0.21, 0.46, 0.08, 0.24 and -0.15. Doubts: the gas sometimes reacted with the film in the learned potential.", "r²SCAN+rVV10": 0.21, "rev-vdW-DF2": 0.31, "PBE0-D3(BJ)": 0.09}, {"member": "amorphous Ta₂O₅", "note": "In 5 of 5 cells, r²SCAN+rVV10 gives -0.10, 0.04, -0.09, -0.14 and -0.17.", "r²SCAN+rVV10": -0.1, "rev-vdW-DF2": -0.06, "PBE0-D3(BJ)": -0.11, "r²SCAN": 0.03}, {"member": "amorphous Ta₃N₅", "note": "In 5 of 5 cells, r²SCAN+rVV10 gives 0.30, 0.12, 0.19, 0.21 and -0.13. Doubts: the gas sometimes reacted with the film in DFT.", "r²SCAN+rVV10": 0.19, "rev-vdW-DF2": 0.22, "PBE0-D3(BJ)": 0.09}, {"member": "amorphous TiO₂", "note": "In 5 of 5 cells, r²SCAN+rVV10 gives 0.01, -0.01, 0.18, 0.12 and 0.17.", "r²SCAN+rVV10": 0.12, "rev-vdW-DF2": 0.18, "PBE0-D3(BJ)": 0.05, "r²SCAN": 0.24}, {"member": "amorphous TiSi₂O₆", "note": "In 5 of 5 cells, r²SCAN+rVV10 gives -0.14, -0.13, -0.19, -0.14 and -0.15. Doubts: the film settled round the gas.", "r²SCAN+rVV10": -0.14, "rev-vdW-DF2": -0.14, "PBE0-D3(BJ)": -0.17, "r²SCAN": -0.05}, {"member": "amorphous WO₃", "note": "In 3 of 3 cells, r²SCAN+rVV10 gives -0.13, -0.12 and -0.16. Doubts: a relaxation is unfinished.", "r²SCAN+rVV10": -0.13, "rev-vdW-DF2": -0.11, "PBE0-D3(BJ)": -0.14, "r²SCAN": -0.07}, {"member": "amorphous Y₂O₃", "note": "In 5 of 5 cells, r²SCAN+rVV10 gives 0.23, 0.01, 0.08, -0.01 and -0.06. Doubts: the gas sometimes reacted with the film in the learned potential; the film settled round the gas.", "r²SCAN+rVV10": 0.01, "rev-vdW-DF2": 0.07, "PBE0-D3(BJ)": -0.02, "r²SCAN": 0.13}, {"member": "amorphous Y₂Si₂O₇", "note": "In 5 of 5 cells, r²SCAN+rVV10 gives -0.09, -0.08, -0.22, -0.10 and -0.12.", "r²SCAN+rVV10": -0.1, "rev-vdW-DF2": -0.05, "PBE0-D3(BJ)": -0.14, "r²SCAN": 0.03}, {"member": "amorphous ZnSnO₃", "note": "In 3 of 5 cells, r²SCAN+rVV10 gives 0.10, 0.36 and 0.26. Doubts: the gas sometimes reacted with the film in the learned potential; a relaxation failed.", "r²SCAN+rVV10": 0.26, "rev-vdW-DF2": 0.37, "PBE0-D3(BJ)": 0.23, "r²SCAN": 0.39}, {"member": "amorphous ZrO₂", "note": "In 5 of 5 cells, r²SCAN+rVV10 gives 0.32, 0.25, 0.05, 0.08 and 0.03. Doubts: the gas sometimes reacted with the film in the learned potential.", "r²SCAN+rVV10": 0.08, "rev-vdW-DF2": 0.15, "PBE0-D3(BJ)": 0.02, "r²SCAN": 0.22}, {"member": "amorphous ZrSiO₄", "note": "In 5 of 5 cells, r²SCAN+rVV10 gives -0.09, -0.13, -0.06, -0.13 and -0.09.", "r²SCAN+rVV10": -0.09, "rev-vdW-DF2": -0.04, "PBE0-D3(BJ)": -0.15, "r²SCAN": 0.02}, {"member": "amorphous Zr₂Al₂O₇", "note": "In 5 of 5 cells, r²SCAN+rVV10 gives 0.36, 0.57, 0.02, 0.11 and 0.12. Doubts: the gas sometimes reacted with the film in the learned potential.", "r²SCAN+rVV10": 0.12, "rev-vdW-DF2": 0.21, "PBE0-D3(BJ)": 0.05, "r²SCAN": 0.25}, {"member": "amorphous silicon oxycarbide with 9% C and no H", "note": "In 5 of 5 cells, r²SCAN+rVV10 gives -0.14, -0.12, -0.13, -0.13 and -0.12.", "r²SCAN+rVV10": -0.13, "rev-vdW-DF2": -0.14, "PBE0-D3(BJ)": -0.15, "r²SCAN": -0.04}, {"member": "amorphous sp²-bonded BN", "note": "In 5 of 5 cells, r²SCAN+rVV10 gives -0.18, -0.13, -0.16, -0.19 and -0.16. Doubts: the gas sometimes reacted with the film in the learned potential.", "r²SCAN+rVV10": -0.16, "rev-vdW-DF2": -0.18, "PBE0-D3(BJ)": -0.16, "r²SCAN": -0.05}, {"member": "borophosphosilicate glass with three B and two P to 14 Si", "note": "In 5 of 5 cells, r²SCAN+rVV10 gives -0.12, -0.13, -0.16, -0.13 and -0.15.", "r²SCAN+rVV10": -0.13, "rev-vdW-DF2": -0.14, "PBE0-D3(BJ)": -0.15, "r²SCAN": -0.05}, {"member": "borosilicate glass with four B to 15 Si", "note": "In 5 of 5 cells, r²SCAN+rVV10 gives -0.13, -0.13, -0.12, -0.13 and -0.14.", "r²SCAN+rVV10": -0.13, "rev-vdW-DF2": -0.14, "PBE0-D3(BJ)": -0.15, "r²SCAN": -0.04}, {"member": "densified amorphous SiO₂", "note": "In 5 of 5 cells, r²SCAN+rVV10 gives -0.07, -0.15, -0.10, -0.14 and -0.10.", "r²SCAN+rVV10": -0.1, "rev-vdW-DF2": -0.08, "PBE0-D3(BJ)": -0.11, "r²SCAN": 0.01}, {"member": "fluorosilicate glass (SiOF) with 7% F", "note": "In 5 of 5 cells, r²SCAN+rVV10 gives -0.13, -0.12, -0.13, -0.12 and -0.12.", "r²SCAN+rVV10": -0.12, "rev-vdW-DF2": -0.13, "PBE0-D3(BJ)": -0.14, "r²SCAN": -0.04}, {"member": "hydrogenated amorphous carbon (a-C:H) with 36% H", "note": "In 5 of 5 cells, r²SCAN+rVV10 gives -0.12, -0.16, -0.13, -0.05 and -0.16.", "r²SCAN+rVV10": -0.13, "rev-vdW-DF2": -0.16, "PBE0-D3(BJ)": -0.14, "r²SCAN": -0.03}, {"member": "hydrogenated amorphous silicon carbide (SiC:H) with 42% H", "note": "In 5 of 5 cells, r²SCAN+rVV10 gives -0.11, -0.03, -0.11, -0.14 and -0.08.", "r²SCAN+rVV10": -0.11, "rev-vdW-DF2": -0.11, "PBE0-D3(BJ)": -0.13, "r²SCAN": 0.0}, {"member": "hydrogenated amorphous silicon carbonitride (SiCN:H) with 21% H", "note": "In 5 of 5 cells, r²SCAN+rVV10 gives -0.14, -0.09, -0.15, -0.17 and -0.16. Doubts: the gas sometimes reacted with the film in the learned potential.", "r²SCAN+rVV10": -0.15, "rev-vdW-DF2": -0.17, "PBE0-D3(BJ)": -0.17, "r²SCAN": -0.05}, {"member": "hydrogenated amorphous silicon carbonitride (SiCN:H) with 39% H", "note": "In 5 of 5 cells, r²SCAN+rVV10 gives -0.10, -0.14, -0.12, -0.10 and -0.12.", "r²SCAN+rVV10": -0.12, "rev-vdW-DF2": -0.13, "PBE0-D3(BJ)": -0.16, "r²SCAN": -0.03}, {"member": "hydrogenated amorphous silicon nitride (SiN:H) with 20% H", "note": "In 5 of 5 cells, r²SCAN+rVV10 gives -0.07, -0.05, 0.01, -0.16 and -0.16.", "r²SCAN+rVV10": -0.07, "rev-vdW-DF2": -0.06, "PBE0-D3(BJ)": -0.12, "r²SCAN": 0.04}, {"member": "hydrogenated amorphous silicon, with 10% H", "note": "In 5 of 5 cells, r²SCAN+rVV10 gives -0.07, 0.01, -0.13, -0.01 and 0.16.", "r²SCAN+rVV10": -0.01, "rev-vdW-DF2": -0.01, "PBE0-D3(BJ)": -0.09, "r²SCAN": 0.09}, {"member": "organosilicate glass (SiCOH) with CH₂ as a quarter of its bridges", "note": "In 5 of 5 cells, r²SCAN+rVV10 gives -0.13, -0.12, -0.10, -0.11 and -0.12.", "r²SCAN+rVV10": -0.12, "rev-vdW-DF2": -0.13, "PBE0-D3(BJ)": -0.14, "r²SCAN": -0.04}, {"member": "organosilicate glass (SiCOH) with one methyl group to each Si", "note": "In 5 of 5 cells, r²SCAN+rVV10 gives -0.11, -0.08, -0.11, -0.09 and -0.11.", "r²SCAN+rVV10": -0.11, "rev-vdW-DF2": -0.12, "PBE0-D3(BJ)": -0.12, "r²SCAN": -0.03}, {"member": "organosilicate glass (SiCOH) with one methyl group to three Si", "note": "In 5 of 5 cells, r²SCAN+rVV10 gives -0.11, -0.11, -0.11, -0.11 and -0.11.", "r²SCAN+rVV10": -0.11, "rev-vdW-DF2": -0.12, "PBE0-D3(BJ)": -0.13, "r²SCAN": -0.04}, {"member": "organosilicate glass (SiCOH) with two methyl groups to three Si", "note": "In 5 of 5 cells, r²SCAN+rVV10 gives -0.10, -0.11, -0.11, -0.08 and -0.14.", "r²SCAN+rVV10": -0.11, "rev-vdW-DF2": -0.12, "PBE0-D3(BJ)": -0.13, "r²SCAN": -0.03}, {"member": "phosphosilicate glass with one P to eight Si", "note": "In 5 of 5 cells, r²SCAN+rVV10 gives -0.13, -0.13, -0.14, -0.13 and -0.14.", "r²SCAN+rVV10": -0.13, "rev-vdW-DF2": -0.14, "PBE0-D3(BJ)": -0.15, "r²SCAN": -0.04}, {"member": "porous organosilicate glass (SiCOH) with two methyl groups to three Si", "note": "In 5 of 5 cells, r²SCAN+rVV10 gives -0.10, -0.10, -0.08, -0.08 and -0.09.", "r²SCAN+rVV10": -0.09, "rev-vdW-DF2": -0.1, "PBE0-D3(BJ)": -0.12, "r²SCAN": -0.03}, {"member": "silicon-rich hydrogenated amorphous silicon nitride (SiN:H) with 13% H", "note": "In 5 of 5 cells, r²SCAN+rVV10 gives -0.15, -0.10, -0.11, 0.02 and -0.14.", "r²SCAN+rVV10": -0.11, "rev-vdW-DF2": -0.12, "PBE0-D3(BJ)": -0.16, "r²SCAN": -0.01}]}, {"quantity": "the barrier to permeation, which is the highest energy on the lowest endless path minus the free gas's, in eV", "methods_and_checks": ["Plane-wave PAW DFT in VASP 6.6.1, at Γ, as medians over up to five periodic amorphous cells of about 100 to 150 atoms, each with one whole, neutral molecule or atom of the gas. The cells were quenched by a learned potential, or built by bond switching with an assumed chemistry, and then relaxed by DFT. A learned potential proposed the sites and paths, with N₂ standing in for O₂ and NO, and r²SCAN+rVV10 converged those that decide. The other methods are single points at its structures, and r²SCAN alone lacks long-range dispersion. There is no zero-point or thermal term. Only the whole gas is followed. One that reacts with a film may be held more tightly, or pass through in another form, which these values leave out. r²SCAN+rVV10's medians, with zero-point energy, were compared with measurements by marks that were set beforehand. Plain, melt-quenched amorphous SiO₂ passes, against silica glass. For He, Ne, H₂, O₂, Ar and N₂ the barriers to diffusion are off by 0.11 eV (14%) on average, and the permeabilities, at 200 to 1,000 °C, by a factor of 5. With Kr too, the permeabilities' activation energies are off by 0.16 eV (19%). Ar's barriers are too high, and O₂'s and N₂'s too low. SiO₂ of ordinary density that was built by bond switching is too open: its permeabilities are about 30 times too high, and their activation energies just miss their mark of 25%. A looser set of four barriers to diffusion, whose real films may differ from these cells, is off by 44%, and misses its mark of 35%. He's in amorphous ZrSiO₄ is within 1%, and water's is too low by under 10% in SiO₂ and by about a quarter in porous SiCOH, but H₂'s in hydrogenated carbon is six times too high. Against membranes that probably have pores or defects, with no mark, the activation energies of He and H₂ in SiC:H are six to eight times too high, and in the most methylated SiCOH, He's is about 20% too high and CO₂'s a third of the measured one. So a deposited film may pass a gas far more easily than these cells do. No other member was checked."], "members": [{"member": "amorphous AlN", "note": "In 4 of 5 cells, r²SCAN+rVV10 gives 4.43, 3.89, 4.90 and 2.91. Doubts: the gas sometimes reacted with the film in DFT; the cells with no path may be the higher ones.", "r²SCAN+rVV10": 4.16, "rev-vdW-DF2": 4.11, "PBE0-D3(BJ)": 3.95, "r²SCAN": 4.25}, {"member": "amorphous Al₂O₃", "note": "In 5 of 5 cells, r²SCAN+rVV10 gives 2.27, 1.91, 1.48, 2.64 and 2.03.", "r²SCAN+rVV10": 2.03, "rev-vdW-DF2": 2.06, "PBE0-D3(BJ)": 1.92, "r²SCAN": 2.14}, {"member": "amorphous Al₂SiO₅", "note": "In 5 of 5 cells, r²SCAN+rVV10 gives 1.29, 1.28, 1.09, 0.86 and 1.31. Doubts: the film settled round the gas.", "r²SCAN+rVV10": 1.28, "rev-vdW-DF2": 1.26, "PBE0-D3(BJ)": 1.2, "r²SCAN": 1.38}, {"member": "amorphous Al₃O₃N", "note": "In 5 of 5 cells, r²SCAN+rVV10 gives 2.41, 1.70, 2.21, 2.42 and 1.93. Doubts: the gas sometimes reacted with the film in DFT.", "r²SCAN+rVV10": 2.21, "rev-vdW-DF2": 2.2, "PBE0-D3(BJ)": 2.04, "r²SCAN": 2.32}, {"member": "amorphous As₂Se₃", "note": "In 5 of 5 cells, r²SCAN+rVV10 gives 0.52, 0.53, 0.54, 0.45 and 0.29. Doubts: a lower path may have been missed.", "r²SCAN+rVV10": 0.52, "PBE0-D3(BJ)": 0.39}, {"member": "amorphous CaMgSi₂O₆", "note": "In 5 of 5 cells, r²SCAN+rVV10 gives 0.98, 1.38, 0.79, 0.78 and 0.95. Doubts: a lower path may have been missed; a cell's value may be too low.", "r²SCAN": 1.04}, {"member": "amorphous Ga₂O₃", "note": "In 5 of 5 cells, r²SCAN+rVV10 gives 1.80, 1.84, 1.63, 2.11 and 1.48. Doubts: the gas sometimes reacted with the film in DFT; a relaxation failed.", "r²SCAN+rVV10": 1.8, "rev-vdW-DF2": 1.83, "PBE0-D3(BJ)": 1.66, "r²SCAN": 1.9}, {"member": "amorphous GeO₂", "note": "In 5 of 5 cells, r²SCAN+rVV10 gives 0.21, 0.13, 0.55, 0.20 and 0.54. Doubts: a cell's value may be too low.", "r²SCAN+rVV10": 0.21, "rev-vdW-DF2": 0.28, "PBE0-D3(BJ)": 0.2, "r²SCAN": 0.31}, {"member": "amorphous GeSe", "note": "In 5 of 5 cells, r²SCAN+rVV10 gives 0.30, 0.83, 0.66, 0.73 and 0.74. Doubts: a lower path may have been missed.", "PBE0-D3(BJ)": 0.65}, {"member": "amorphous GeSe₂", "note": "In 5 of 5 cells, r²SCAN+rVV10 gives 0.42, 0.30, 0.23, 0.33 and 0.19.", "r²SCAN+rVV10": 0.3, "rev-vdW-DF2": 0.32, "PBE0-D3(BJ)": 0.22}, {"member": "amorphous GeS₂", "note": "In 5 of 5 cells, r²SCAN+rVV10 gives 0.30, 0.28, 0.20, 0.14 and 0.12. Doubts: a cell's value may be too low.", "r²SCAN+rVV10": 0.2, "rev-vdW-DF2": 0.18, "PBE0-D3(BJ)": 0.16, "r²SCAN": 0.28}, {"member": "amorphous HfAl₂O₅", "note": "In 4 of 5 cells, r²SCAN+rVV10 gives 1.40, 1.90, 2.25 and 1.39. Doubts: the gas sometimes reacted with the film in DFT; the cells with no path may be the higher ones; a cell's value may be too low.", "r²SCAN+rVV10": 1.65, "rev-vdW-DF2": 1.77, "PBE0-D3(BJ)": 1.52, "r²SCAN": 1.77}, {"member": "amorphous HfO₂", "note": "In 5 of 5 cells, r²SCAN+rVV10 gives 2.51, 2.53, 1.57, 1.94 and 1.26. Doubts: the gas sometimes reacted with the film in DFT; in DFT the gas reacts on its path; a lower path may have been missed.", "r²SCAN+rVV10": 1.94, "rev-vdW-DF2": 2.01, "PBE0-D3(BJ)": 1.82, "r²SCAN": 2.06}, {"member": "amorphous HfSiO₄", "note": "In 5 of 5 cells, r²SCAN+rVV10 gives 0.71, 0.55, 0.73, 0.31 and 0.41.", "r²SCAN": 0.67}, {"member": "amorphous Hf₂Si₂O₅N₂", "note": "In 5 of 5 cells, r²SCAN+rVV10 gives 1.65, 1.67, 0.90, 1.01 and 0.76. Doubts: a relaxation failed; a cell's highest top wasn't reached.", "r²SCAN+rVV10": 1.01, "PBE0-D3(BJ)": 0.97, "r²SCAN": 1.12}, {"member": "amorphous InGaZnO₄", "note": "In 5 of 5 cells, r²SCAN+rVV10 gives 1.58, 1.74, 1.65, 1.76 and 1.73. Doubts: the gas sometimes reacted with the film in DFT; a relaxation failed; a lower path may have been missed; in DFT the gas reacts on its path.", "r²SCAN+rVV10": 1.73, "rev-vdW-DF2": 1.76, "PBE0-D3(BJ)": 1.73, "r²SCAN": 1.86}, {"member": "amorphous In₂O₃", "note": "In 5 of 5 cells, r²SCAN+rVV10 gives 2.12, 2.40, 1.59, 2.04 and 1.92. Doubts: the gas often reacted with the film in DFT; a lower path may have been missed; a cell's value is only a lower bound.", "r²SCAN+rVV10": 2.04, "rev-vdW-DF2": 2.07, "PBE0-D3(BJ)": 1.89, "r²SCAN": 2.15}, {"member": "amorphous LaAlO₃", "note": "In 5 of 5 cells, r²SCAN+rVV10 gives 1.32, 1.28, 1.36, 1.18 and 1.45. Doubts: the gas sometimes reacted with the film in DFT; in DFT the gas reacts on its path; a relaxation failed; a lower path may have been missed; a relaxation is unfinished.", "r²SCAN+rVV10": 1.32, "rev-vdW-DF2": 1.39, "r²SCAN": 1.43}, {"member": "amorphous La₂Si₂O₇", "note": "Doubts: a lower path may have been missed; a cell's value is only a lower bound; a relaxation is unfinished.", "r²SCAN+rVV10": 0.97}, {"member": "amorphous MgAl₂O₄", "note": "In 5 of 5 cells, r²SCAN+rVV10 gives 2.17, 1.84, 1.97, 1.54 and 1.51. Doubts: a lower path may have been missed.", "r²SCAN+rVV10": 1.84, "rev-vdW-DF2": 1.83, "PBE0-D3(BJ)": 1.73, "r²SCAN": 1.96}, {"member": "amorphous MgSiO₃", "note": "In 5 of 5 cells, r²SCAN+rVV10 gives 1.31, 0.94, 1.32, 1.46 and 0.96. Doubts: the film settled round the gas; a lower path may have been missed.", "r²SCAN+rVV10": 1.31, "rev-vdW-DF2": 1.36, "PBE0-D3(BJ)": 1.21, "r²SCAN": 1.41}, {"member": "amorphous Na₂Si₂O₅", "note": "In 5 of 5 cells, r²SCAN+rVV10 gives 0.79, 0.42, 0.61, 0.42 and 0.77. Doubts: a cell's value may be too low; a lower path may have been missed.", "rev-vdW-DF2": 0.72, "PBE0-D3(BJ)": 0.58, "r²SCAN": 0.7}, {"member": "amorphous Nb₂O₅", "note": "In 5 of 5 cells, r²SCAN+rVV10 gives 0.99, 0.80, 0.51, 0.70 and 0.18.", "r²SCAN+rVV10": 0.7}, {"member": "amorphous Sc₂O₃", "note": "In 5 of 5 cells, r²SCAN+rVV10 gives 2.03, 1.48, 1.91, 2.02 and 1.80. Doubts: the gas sometimes reacted with the film in DFT; a lower path may have been missed.", "r²SCAN+rVV10": 1.91, "rev-vdW-DF2": 1.95, "PBE0-D3(BJ)": 1.83, "r²SCAN": 2.03}, {"member": "amorphous SiBCN with 8% H", "note": "Doubts: the gas sometimes reacted with the film in DFT.", "r²SCAN+rVV10": 0.36, "rev-vdW-DF2": 0.43}, {"member": "amorphous SiOCN with 11% H", "note": "In 5 of 5 cells, r²SCAN+rVV10 gives 0.06, 0.23, 0.34, 0.00 and 0.95. Doubts: a cell's value may be too low.", "r²SCAN+rVV10": 0.23, "PBE0-D3(BJ)": 0.14, "r²SCAN": 0.31}, {"member": "amorphous SiO₂", "note": "In 5 of 5 cells, r²SCAN+rVV10 gives 0.27, 0.31, 0.24, -0.01 and 0.32. Doubts: a cell's value may be too low.", "rev-vdW-DF2": 0.32, "PBE0-D3(BJ)": 0.26, "r²SCAN": 0.37}, {"member": "amorphous SiO₂ of low density", "note": "In 5 of 5 cells, r²SCAN+rVV10 gives -0.05, -0.05, -0.02, 0.17 and -0.06. Doubts: a cell's value may be too low.", "r²SCAN+rVV10": -0.05, "rev-vdW-DF2": -0.03, "PBE0-D3(BJ)": -0.08, "r²SCAN": 0.02}, {"member": "amorphous SiO₂ of ordinary density, built by bond switching", "note": "In 5 of 5 cells, r²SCAN+rVV10 gives 0.05, 0.30, 0.13, 0.17 and 0.41. Doubts: a relaxation failed.", "r²SCAN+rVV10": 0.17, "rev-vdW-DF2": 0.2, "PBE0-D3(BJ)": 0.15, "r²SCAN": 0.25}, {"member": "amorphous SiO₂ with one OH group to six Si", "note": "In 5 of 5 cells, r²SCAN+rVV10 gives 0.44, 0.06, 0.42, 0.23 and 0.30.", "r²SCAN+rVV10": 0.3, "r²SCAN": 0.39}, {"member": "amorphous SiOₓ with x = 1.5", "note": "In 5 of 5 cells, r²SCAN+rVV10 gives 0.49, 0.29, 0.30, 0.66 and 0.03.", "r²SCAN+rVV10": 0.3, "rev-vdW-DF2": 0.36, "PBE0-D3(BJ)": 0.28, "r²SCAN": 0.39}, {"member": "amorphous SiOₓ with x = 1.75", "note": "In 5 of 5 cells, r²SCAN+rVV10 gives 0.37, 0.10, 0.54, 0.10 and 0.38.", "r²SCAN+rVV10": 0.37, "r²SCAN": 0.47}, {"member": "amorphous Si₂N₂O", "r²SCAN": 1.29}, {"member": "amorphous Si₃N₄", "note": "In 5 of 5 cells, r²SCAN+rVV10 gives 1.94, 3.26, 2.71, 2.74 and 3.15. Doubts: the gas sometimes reacted with the film in DFT; in DFT the gas reacts on its path.", "r²SCAN+rVV10": 2.74, "rev-vdW-DF2": 2.72, "PBE0-D3(BJ)": 2.52, "r²SCAN": 2.85}, {"member": "amorphous Si₄O₅N₂", "note": "In 5 of 5 cells, r²SCAN+rVV10 gives 0.58, 0.65, 0.45, 0.85 and 0.24.", "r²SCAN+rVV10": 0.58, "r²SCAN": 0.68}, {"member": "amorphous SnO₂", "note": "In 5 of 5 cells, r²SCAN+rVV10 gives 1.97, 2.54, 1.38, 1.95 and 3.00. Doubts: the gas sometimes reacted with the film in DFT; a lower path may have been missed.", "r²SCAN+rVV10": 1.97, "rev-vdW-DF2": 2.04, "PBE0-D3(BJ)": 1.93, "r²SCAN": 2.09}, {"member": "amorphous Ta₂O₅", "note": "Doubts: a lower path may have been missed."}, {"member": "amorphous Ta₃N₅", "note": "In 2 of 5 cells, r²SCAN+rVV10 gives 1.99 and 1.53. Doubts: the gas often reacted with the film in DFT; the cells with no path may be the higher ones.", "r²SCAN+rVV10": 1.76, "rev-vdW-DF2": 1.79, "PBE0-D3(BJ)": 1.53, "r²SCAN": 1.87}, {"member": "amorphous TiO₂", "note": "Doubts: the gas sometimes reacted with the film in DFT; a lower path may have been missed.", "r²SCAN+rVV10": 1.44, "rev-vdW-DF2": 1.49, "PBE0-D3(BJ)": 1.4, "r²SCAN": 1.57}, {"member": "amorphous TiSi₂O₆", "note": "In 5 of 5 cells, r²SCAN+rVV10 gives 0.33, 0.35, 0.34, 0.42 and 0.32. Doubts: the film settled round the gas.", "rev-vdW-DF2": 0.43, "PBE0-D3(BJ)": 0.32, "r²SCAN": 0.44}, {"member": "amorphous WO₃", "note": "In 3 of 3 cells, r²SCAN+rVV10 gives -0.06, -0.05 and -0.03. Doubts: a lower path may have been missed; a relaxation is unfinished.", "r²SCAN+rVV10": -0.05, "rev-vdW-DF2": -0.06, "PBE0-D3(BJ)": -0.07, "r²SCAN": -0.01}, {"member": "amorphous Y₂O₃", "note": "In 5 of 5 cells, r²SCAN+rVV10 gives 1.53, 1.85, 1.55, 0.67 and 1.56. Doubts: the gas sometimes reacted with the film in DFT; the film settled round the gas; a lower path may have been missed.", "r²SCAN+rVV10": 1.55, "rev-vdW-DF2": 1.59, "PBE0-D3(BJ)": 1.35, "r²SCAN": 1.65}, {"member": "amorphous Y₂Si₂O₇", "note": "In 5 of 5 cells, r²SCAN+rVV10 gives 1.43, 1.12, 1.42, 1.43 and 0.86. Doubts: a lower path may have been missed.", "r²SCAN+rVV10": 1.42, "rev-vdW-DF2": 1.45, "PBE0-D3(BJ)": 1.24, "r²SCAN": 1.52}, {"member": "amorphous ZnSnO₃", "note": "In 3 of 5 cells, r²SCAN+rVV10 gives 1.66, 1.83 and 1.61. Doubts: the gas sometimes reacted with the film in DFT; a cell's value may be too low; a lower path may have been missed; in DFT the gas reacts on its path; a relaxation failed.", "r²SCAN+rVV10": 1.66, "rev-vdW-DF2": 1.71, "PBE0-D3(BJ)": 1.58, "r²SCAN": 1.79}, {"member": "amorphous ZrO₂", "note": "In 5 of 5 cells, r²SCAN+rVV10 gives 2.06, 1.84, 2.02, 2.26 and 1.64. Doubts: the gas sometimes reacted with the film in DFT; in DFT the gas reacts on its path; a lower path may have been missed.", "r²SCAN+rVV10": 2.02, "rev-vdW-DF2": 2.02, "PBE0-D3(BJ)": 1.98, "r²SCAN": 2.15}, {"member": "amorphous ZrSiO₄", "note": "In 5 of 5 cells, r²SCAN+rVV10 gives 0.83, 0.93, 1.35, 0.93 and 0.67."}, {"member": "amorphous Zr₂Al₂O₇", "note": "In 5 of 5 cells, r²SCAN+rVV10 gives 2.25, 2.30, 2.26, 2.24 and 2.17. Doubts: the gas sometimes reacted with the film in DFT; a cell's value may be too low; a lower path may have been missed; in DFT the gas reacts on its path.", "r²SCAN+rVV10": 2.25, "rev-vdW-DF2": 2.33, "PBE0-D3(BJ)": 2.03, "r²SCAN": 2.35}, {"member": "amorphous silicon oxycarbide with 9% C and no H", "note": "In 5 of 5 cells, r²SCAN+rVV10 gives 1.00, -0.06, 0.11, 0.20 and 0.13.", "r²SCAN+rVV10": 0.13, "rev-vdW-DF2": 0.18, "PBE0-D3(BJ)": 0.09, "r²SCAN": 0.22}, {"member": "amorphous sp²-bonded BN", "note": "In 5 of 5 cells, r²SCAN+rVV10 gives 1.35, 0.50, 2.21, 1.51 and 0.46. Doubts: the gas sometimes reacted with the film in DFT; in DFT the gas reacts on its path.", "r²SCAN+rVV10": 1.35, "PBE0-D3(BJ)": 1.29, "r²SCAN": 1.48}, {"member": "borophosphosilicate glass with three B and two P to 14 Si", "note": "In 5 of 5 cells, r²SCAN+rVV10 gives 0.24, 0.49, 0.38, 0.17 and 0.12. Doubts: a cell's value may be too low.", "r²SCAN+rVV10": 0.24, "rev-vdW-DF2": 0.31, "PBE0-D3(BJ)": 0.23}, {"member": "borosilicate glass with four B to 15 Si", "note": "In 5 of 5 cells, r²SCAN+rVV10 gives 0.09, 0.33, 0.41, 0.26 and 0.43. Doubts: a cell's value may be too low.", "rev-vdW-DF2": 0.36, "r²SCAN": 0.43}, {"member": "densified amorphous SiO₂", "rev-vdW-DF2": 0.78, "PBE0-D3(BJ)": 0.68, "r²SCAN": 0.8}, {"member": "fluorosilicate glass (SiOF) with 7% F", "note": "In 5 of 5 cells, r²SCAN+rVV10 gives 0.23, 0.19, 0.38, 0.11 and 0.02.", "r²SCAN+rVV10": 0.19, "rev-vdW-DF2": 0.22, "PBE0-D3(BJ)": 0.19, "r²SCAN": 0.28}, {"member": "hydrogenated amorphous carbon (a-C:H) with 36% H", "note": "In 5 of 5 cells, r²SCAN+rVV10 gives 0.61, 0.34, 0.77, 0.72 and 0.62.", "rev-vdW-DF2": 0.67, "r²SCAN": 0.72}, {"member": "hydrogenated amorphous silicon carbide (SiC:H) with 42% H", "note": "In 5 of 5 cells, r²SCAN+rVV10 gives 0.77, 0.84, 0.36, 0.79 and 0.45.", "rev-vdW-DF2": 0.82}, {"member": "hydrogenated amorphous silicon carbonitride (SiCN:H) with 21% H", "note": "In 5 of 5 cells, r²SCAN+rVV10 gives 0.86, 1.54, 0.59, 1.67 and 0.23. Doubts: the gas sometimes reacted with the film in the learned potential."}, {"member": "hydrogenated amorphous silicon carbonitride (SiCN:H) with 39% H", "note": "In 5 of 5 cells, r²SCAN+rVV10 gives 0.04, 0.21, 0.14, 0.08 and 0.65. Doubts: a relaxation failed.", "r²SCAN+rVV10": 0.14, "rev-vdW-DF2": 0.16, "PBE0-D3(BJ)": 0.07, "r²SCAN": 0.22}, {"member": "hydrogenated amorphous silicon nitride (SiN:H) with 20% H", "note": "In 5 of 5 cells, r²SCAN+rVV10 gives 0.60, 1.48, 0.92, 1.55 and 0.45.", "rev-vdW-DF2": 0.94}, {"member": "hydrogenated amorphous silicon, with 10% H", "note": "Doubts: the gas sometimes reacted with the film in DFT; a lower path may have been missed; a cell's highest top wasn't reached.", "r²SCAN+rVV10": 1.41, "rev-vdW-DF2": 1.29, "PBE0-D3(BJ)": 1.28, "r²SCAN": 1.51}, {"member": "organosilicate glass (SiCOH) with CH₂ as a quarter of its bridges", "note": "In 5 of 5 cells, r²SCAN+rVV10 gives 0.32, 0.23, 0.08, 0.11 and 0.46.", "r²SCAN+rVV10": 0.23, "rev-vdW-DF2": 0.3, "PBE0-D3(BJ)": 0.21}, {"member": "organosilicate glass (SiCOH) with one methyl group to each Si", "note": "In 5 of 5 cells, r²SCAN+rVV10 gives 0.06, 0.27, 0.17, 0.07 and 0.14.", "r²SCAN+rVV10": 0.14, "rev-vdW-DF2": 0.13, "PBE0-D3(BJ)": 0.11, "r²SCAN": 0.21}, {"member": "organosilicate glass (SiCOH) with one methyl group to three Si", "note": "In 5 of 5 cells, r²SCAN+rVV10 gives 0.08, 0.03, 0.32, 0.15 and 0.23. Doubts: a lower path may have been missed.", "r²SCAN+rVV10": 0.15, "rev-vdW-DF2": 0.17, "PBE0-D3(BJ)": 0.15, "r²SCAN": 0.24}, {"member": "organosilicate glass (SiCOH) with two methyl groups to three Si", "note": "In 5 of 5 cells, r²SCAN+rVV10 gives 0.28, 0.03, 0.06, 0.01 and 0.16.", "r²SCAN+rVV10": 0.06, "rev-vdW-DF2": 0.08, "PBE0-D3(BJ)": 0.03, "r²SCAN": 0.14}, {"member": "phosphosilicate glass with one P to eight Si", "note": "In 5 of 5 cells, r²SCAN+rVV10 gives 0.50, 0.35, 0.42, 0.24 and 0.25.", "r²SCAN+rVV10": 0.35, "rev-vdW-DF2": 0.4, "r²SCAN": 0.44}, {"member": "porous organosilicate glass (SiCOH) with two methyl groups to three Si", "note": "In 5 of 5 cells, r²SCAN+rVV10 gives -0.04, -0.04, -0.04, 0.01 and -0.06. Doubts: a lower path may have been missed; a cell's value may be too low.", "r²SCAN+rVV10": -0.04, "rev-vdW-DF2": -0.06, "PBE0-D3(BJ)": -0.07, "r²SCAN": 0.0}, {"member": "silicon-rich hydrogenated amorphous silicon nitride (SiN:H) with 13% H", "note": "Doubts: a relaxation failed; a lower path may have been missed.", "r²SCAN+rVV10": 1.59, "rev-vdW-DF2": 1.56, "PBE0-D3(BJ)": 1.43, "r²SCAN": 1.69}]}, {"quantity": "the barrier to diffusion, which is the highest energy on the lowest endless path minus the lowest site's, in eV", "methods_and_checks": ["Plane-wave PAW DFT in VASP 6.6.1, at Γ, as medians over up to five periodic amorphous cells of about 100 to 150 atoms, each with one whole, neutral molecule or atom of the gas. The cells were quenched by a learned potential, or built by bond switching with an assumed chemistry, and then relaxed by DFT. A learned potential proposed the sites and paths, with N₂ standing in for O₂ and NO, and r²SCAN+rVV10 converged those that decide. The other methods are single points at its structures, and r²SCAN alone lacks long-range dispersion. There is no zero-point or thermal term. Only the whole gas is followed. One that reacts with a film may be held more tightly, or pass through in another form, which these values leave out. r²SCAN+rVV10's medians, with zero-point energy, were compared with measurements by marks that were set beforehand. Plain, melt-quenched amorphous SiO₂ passes, against silica glass. For He, Ne, H₂, O₂, Ar and N₂ the barriers to diffusion are off by 0.11 eV (14%) on average, and the permeabilities, at 200 to 1,000 °C, by a factor of 5. With Kr too, the permeabilities' activation energies are off by 0.16 eV (19%). Ar's barriers are too high, and O₂'s and N₂'s too low. SiO₂ of ordinary density that was built by bond switching is too open: its permeabilities are about 30 times too high, and their activation energies just miss their mark of 25%. A looser set of four barriers to diffusion, whose real films may differ from these cells, is off by 44%, and misses its mark of 35%. He's in amorphous ZrSiO₄ is within 1%, and water's is too low by under 10% in SiO₂ and by about a quarter in porous SiCOH, but H₂'s in hydrogenated carbon is six times too high. Against membranes that probably have pores or defects, with no mark, the activation energies of He and H₂ in SiC:H are six to eight times too high, and in the most methylated SiCOH, He's is about 20% too high and CO₂'s a third of the measured one. So a deposited film may pass a gas far more easily than these cells do. No other member was checked."], "members": [{"member": "amorphous AlN", "note": "In 4 of 5 cells, r²SCAN+rVV10 gives 3.80, 3.75, 4.32 and 2.26. Doubts: the gas sometimes reacted with the film in DFT; the cells with no path may be the higher ones.", "r²SCAN+rVV10": 3.77, "rev-vdW-DF2": 3.69, "PBE0-D3(BJ)": 3.73, "r²SCAN": 3.76}, {"member": "amorphous Al₂O₃", "note": "In 5 of 5 cells, r²SCAN+rVV10 gives 2.19, 1.74, 1.53, 2.64 and 1.86.", "r²SCAN+rVV10": 1.86, "rev-vdW-DF2": 1.85, "PBE0-D3(BJ)": 1.79, "r²SCAN": 1.84}, {"member": "amorphous Al₂SiO₅", "note": "In 5 of 5 cells, r²SCAN+rVV10 gives 1.27, 1.41, 1.29, 0.93 and 1.29. Doubts: the film settled round the gas.", "r²SCAN+rVV10": 1.29, "r²SCAN": 1.29}, {"member": "amorphous Al₃O₃N", "note": "In 5 of 5 cells, r²SCAN+rVV10 gives 2.06, 1.12, 1.80, 2.09 and 1.90. Doubts: the gas sometimes reacted with the film in DFT.", "r²SCAN+rVV10": 1.9, "rev-vdW-DF2": 1.83, "PBE0-D3(BJ)": 1.83, "r²SCAN": 1.88}, {"member": "amorphous As₂Se₃", "note": "In 5 of 5 cells, r²SCAN+rVV10 gives 0.59, 0.61, 0.59, 0.57 and 0.38. Doubts: a lower path may have been missed.", "r²SCAN": 0.58}, {"member": "amorphous CaMgSi₂O₆", "note": "In 5 of 5 cells, r²SCAN+rVV10 gives 0.97, 1.38, 0.84, 0.86 and 1.15. Doubts: a lower path may have been missed; a cell's value may be too low.", "r²SCAN+rVV10": 0.97, "rev-vdW-DF2": 1.09}, {"member": "amorphous Ga₂O₃", "note": "Doubts: the gas sometimes reacted with the film in DFT; a relaxation failed.", "r²SCAN+rVV10": 1.8, "rev-vdW-DF2": 1.7, "PBE0-D3(BJ)": 1.8, "r²SCAN": 1.81}, {"member": "amorphous GeO₂", "note": "In 5 of 5 cells, r²SCAN+rVV10 gives 0.36, 0.24, 0.68, 0.35 and 0.69. Doubts: a cell's value may be too low.", "r²SCAN+rVV10": 0.36, "rev-vdW-DF2": 0.41, "PBE0-D3(BJ)": 0.36, "r²SCAN": 0.36}, {"member": "amorphous GeSe", "note": "In 5 of 5 cells, r²SCAN+rVV10 gives 0.43, 0.81, 0.76, 0.59 and 0.75. Doubts: a lower path may have been missed."}, {"member": "amorphous GeSe₂", "note": "In 5 of 5 cells, r²SCAN+rVV10 gives 0.54, 0.42, 0.33, 0.44 and 0.30.", "rev-vdW-DF2": 0.47, "PBE0-D3(BJ)": 0.37}, {"member": "amorphous GeS₂", "note": "In 5 of 5 cells, r²SCAN+rVV10 gives 0.42, 0.38, 0.30, 0.24 and 0.23. Doubts: a cell's value may be too low.", "r²SCAN+rVV10": 0.3, "PBE0-D3(BJ)": 0.31}, {"member": "amorphous HfAl₂O₅", "note": "In 4 of 5 cells, r²SCAN+rVV10 gives 0.86, 1.56, 2.02 and 1.26. Doubts: the gas sometimes reacted with the film in DFT; the cells with no path may be the higher ones; a cell's value may be too low.", "r²SCAN+rVV10": 1.41, "rev-vdW-DF2": 1.46, "PBE0-D3(BJ)": 1.35, "r²SCAN": 1.4}, {"member": "amorphous HfO₂", "note": "Doubts: the gas sometimes reacted with the film in DFT; in DFT the gas reacts on its path; a lower path may have been missed.", "r²SCAN+rVV10": 1.83, "rev-vdW-DF2": 1.78, "PBE0-D3(BJ)": 1.76, "r²SCAN": 1.82}, {"member": "amorphous HfSiO₄", "PBE0-D3(BJ)": 0.72}, {"member": "amorphous Hf₂Si₂O₅N₂", "note": "In 5 of 5 cells, r²SCAN+rVV10 gives 1.64, 1.96, 0.91, 1.13 and 0.87. Doubts: a relaxation failed; a cell's highest top wasn't reached.", "r²SCAN+rVV10": 1.13, "rev-vdW-DF2": 1.1, "PBE0-D3(BJ)": 1.12, "r²SCAN": 1.12}, {"member": "amorphous InGaZnO₄", "note": "In 5 of 5 cells, r²SCAN+rVV10 gives 1.34, 1.43, 1.76, 1.58 and 1.72. Doubts: the gas sometimes reacted with the film in DFT; a relaxation failed; a lower path may have been missed; in DFT the gas reacts on its path.", "r²SCAN+rVV10": 1.58, "rev-vdW-DF2": 1.51, "PBE0-D3(BJ)": 1.59, "r²SCAN": 1.57}, {"member": "amorphous In₂O₃", "note": "In 5 of 5 cells, r²SCAN+rVV10 gives 1.76, 1.86, 1.01, 2.13 and 1.93. Doubts: the gas often reacted with the film in DFT; a lower path may have been missed; a cell's value is only a lower bound.", "r²SCAN+rVV10": 1.86, "rev-vdW-DF2": 1.82, "PBE0-D3(BJ)": 1.81, "r²SCAN": 1.84}, {"member": "amorphous LaAlO₃", "note": "Doubts: the gas sometimes reacted with the film in DFT; in DFT the gas reacts on its path; a relaxation failed; a lower path may have been missed; a relaxation is unfinished.", "r²SCAN+rVV10": 1.24, "rev-vdW-DF2": 1.26, "PBE0-D3(BJ)": 1.23, "r²SCAN": 1.24}, {"member": "amorphous La₂Si₂O₇", "note": "Doubts: a lower path may have been missed; a cell's value is only a lower bound; a relaxation is unfinished.", "r²SCAN+rVV10": 1.09, "rev-vdW-DF2": 1.1, "r²SCAN": 1.1}, {"member": "amorphous MgAl₂O₄", "note": "In 5 of 5 cells, r²SCAN+rVV10 gives 1.98, 1.88, 1.69, 1.41 and 1.60. Doubts: a lower path may have been missed.", "r²SCAN+rVV10": 1.69, "rev-vdW-DF2": 1.71, "PBE0-D3(BJ)": 1.6, "r²SCAN": 1.66}, {"member": "amorphous MgSiO₃", "note": "Doubts: the film settled round the gas; a lower path may have been missed.", "r²SCAN+rVV10": 1.29, "rev-vdW-DF2": 1.42, "r²SCAN": 1.27}, {"member": "amorphous Na₂Si₂O₅", "note": "In 5 of 5 cells, r²SCAN+rVV10 gives 0.96, 0.56, 0.74, 0.60 and 0.95. Doubts: a cell's value may be too low; a lower path may have been missed."}, {"member": "amorphous Nb₂O₅"}, {"member": "amorphous Sc₂O₃", "note": "In 5 of 5 cells, r²SCAN+rVV10 gives 1.36, 1.07, 1.81, 1.89 and 1.32. Doubts: the gas sometimes reacted with the film in DFT; a lower path may have been missed.", "r²SCAN+rVV10": 1.36, "rev-vdW-DF2": 1.29, "PBE0-D3(BJ)": 1.39, "r²SCAN": 1.35}, {"member": "amorphous SiBCN with 8% H", "note": "In 5 of 5 cells, r²SCAN+rVV10 gives 0.51, 0.27, 0.77, 1.40 and 0.52. Doubts: the gas sometimes reacted with the film in DFT.", "r²SCAN+rVV10": 0.52, "rev-vdW-DF2": 0.6, "r²SCAN": 0.52}, {"member": "amorphous SiOCN with 11% H", "note": "Doubts: a cell's value may be too low.", "r²SCAN+rVV10": 0.37, "PBE0-D3(BJ)": 0.31, "r²SCAN": 0.36}, {"member": "amorphous SiO₂", "note": "In 5 of 5 cells, r²SCAN+rVV10 gives 0.39, 0.42, 0.38, 0.11 and 0.46. Doubts: a cell's value may be too low.", "r²SCAN+rVV10": 0.39, "PBE0-D3(BJ)": 0.41, "r²SCAN": 0.41}, {"member": "amorphous SiO₂ of low density", "note": "In 5 of 5 cells, r²SCAN+rVV10 gives 0.07, 0.05, 0.10, 0.28 and 0.06. Doubts: a cell's value may be too low.", "r²SCAN+rVV10": 0.07, "rev-vdW-DF2": 0.09, "PBE0-D3(BJ)": 0.06, "r²SCAN": 0.07}, {"member": "amorphous SiO₂ of ordinary density, built by bond switching", "note": "In 5 of 5 cells, r²SCAN+rVV10 gives 0.18, 0.43, 0.26, 0.31 and 0.53. Doubts: a relaxation failed.", "r²SCAN+rVV10": 0.31, "rev-vdW-DF2": 0.35, "PBE0-D3(BJ)": 0.31, "r²SCAN": 0.31}, {"member": "amorphous SiO₂ with one OH group to six Si", "note": "In 5 of 5 cells, r²SCAN+rVV10 gives 0.56, 0.19, 0.55, 0.36 and 0.44.", "r²SCAN+rVV10": 0.44, "rev-vdW-DF2": 0.52}, {"member": "amorphous SiOₓ with x = 1.5", "note": "In 5 of 5 cells, r²SCAN+rVV10 gives 0.63, 0.44, 0.44, 0.81 and 0.17.", "r²SCAN+rVV10": 0.44}, {"member": "amorphous SiOₓ with x = 1.75", "note": "In 5 of 5 cells, r²SCAN+rVV10 gives 0.51, 0.25, 0.67, 0.23 and 0.52.", "rev-vdW-DF2": 0.6, "r²SCAN": 0.52}, {"member": "amorphous Si₂N₂O", "rev-vdW-DF2": 1.29, "PBE0-D3(BJ)": 1.18, "r²SCAN": 1.24}, {"member": "amorphous Si₃N₄", "note": "In 5 of 5 cells, r²SCAN+rVV10 gives 1.95, 2.92, 2.66, 2.73 and 2.98. Doubts: the gas sometimes reacted with the film in DFT; in DFT the gas reacts on its path.", "r²SCAN+rVV10": 2.73, "rev-vdW-DF2": 2.67, "PBE0-D3(BJ)": 2.58, "r²SCAN": 2.71}, {"member": "amorphous Si₄O₅N₂", "note": "In 5 of 5 cells, r²SCAN+rVV10 gives 0.72, 0.78, 0.59, 0.96 and 0.36.", "r²SCAN+rVV10": 0.72}, {"member": "amorphous SnO₂", "note": "In 5 of 5 cells, r²SCAN+rVV10 gives 1.76, 2.08, 1.30, 1.70 and 3.15. Doubts: the gas sometimes reacted with the film in DFT; a lower path may have been missed.", "r²SCAN+rVV10": 1.76, "rev-vdW-DF2": 1.61, "PBE0-D3(BJ)": 1.79, "r²SCAN": 1.76}, {"member": "amorphous Ta₂O₅", "note": "Doubts: a lower path may have been missed.", "r²SCAN+rVV10": 1.16, "rev-vdW-DF2": 1.28, "PBE0-D3(BJ)": 1.04}, {"member": "amorphous Ta₃N₅", "note": "In 2 of 5 cells, r²SCAN+rVV10 gives 1.87 and 1.65. Doubts: the gas often reacted with the film in DFT; the cells with no path may be the higher ones.", "r²SCAN+rVV10": 1.76, "rev-vdW-DF2": 1.76, "PBE0-D3(BJ)": 1.63, "r²SCAN": 1.74}, {"member": "amorphous TiO₂", "note": "In 5 of 5 cells, r²SCAN+rVV10 gives 1.71, 1.23, 1.37, 1.30 and 1.27. Doubts: the gas sometimes reacted with the film in DFT; a lower path may have been missed.", "r²SCAN+rVV10": 1.3, "rev-vdW-DF2": 1.28, "PBE0-D3(BJ)": 1.3, "r²SCAN": 1.3}, {"member": "amorphous TiSi₂O₆", "note": "In 5 of 5 cells, r²SCAN+rVV10 gives 0.46, 0.48, 0.53, 0.56 and 0.47. Doubts: the film settled round the gas.", "r²SCAN+rVV10": 0.48, "rev-vdW-DF2": 0.56}, {"member": "amorphous WO₃", "note": "In 3 of 3 cells, r²SCAN+rVV10 gives 0.07, 0.08 and 0.12. Doubts: a lower path may have been missed; a relaxation is unfinished.", "r²SCAN+rVV10": 0.08, "rev-vdW-DF2": 0.04, "PBE0-D3(BJ)": 0.07, "r²SCAN": 0.06}, {"member": "amorphous Y₂O₃", "note": "In 5 of 5 cells, r²SCAN+rVV10 gives 1.30, 1.84, 1.48, 0.68 and 1.62. Doubts: the gas sometimes reacted with the film in DFT; the film settled round the gas; a lower path may have been missed.", "r²SCAN+rVV10": 1.48, "rev-vdW-DF2": 1.45, "PBE0-D3(BJ)": 1.47, "r²SCAN": 1.47}, {"member": "amorphous Y₂Si₂O₇", "note": "In 5 of 5 cells, r²SCAN+rVV10 gives 1.52, 1.20, 1.64, 1.52 and 0.98. Doubts: a lower path may have been missed.", "r²SCAN+rVV10": 1.52, "rev-vdW-DF2": 1.56, "PBE0-D3(BJ)": 1.35, "r²SCAN": 1.49}, {"member": "amorphous ZnSnO₃", "note": "In 3 of 5 cells, r²SCAN+rVV10 gives 1.56, 1.47 and 1.35. Doubts: the gas sometimes reacted with the film in DFT; a cell's value may be too low; a lower path may have been missed; in DFT the gas reacts on its path; a relaxation failed.", "r²SCAN+rVV10": 1.47, "rev-vdW-DF2": 1.4, "PBE0-D3(BJ)": 1.45, "r²SCAN": 1.45}, {"member": "amorphous ZrO₂", "note": "In 5 of 5 cells, r²SCAN+rVV10 gives 1.73, 1.60, 1.97, 2.18 and 1.61. Doubts: the gas sometimes reacted with the film in DFT; in DFT the gas reacts on its path; a lower path may have been missed.", "r²SCAN+rVV10": 1.73, "rev-vdW-DF2": 1.71, "PBE0-D3(BJ)": 1.8, "r²SCAN": 1.71}, {"member": "amorphous ZrSiO₄", "note": "In 5 of 5 cells, r²SCAN+rVV10 gives 0.92, 1.07, 1.41, 1.07 and 0.76.", "r²SCAN+rVV10": 1.07, "rev-vdW-DF2": 1.09}, {"member": "amorphous Zr₂Al₂O₇", "note": "In 5 of 5 cells, r²SCAN+rVV10 gives 1.89, 1.72, 2.24, 2.13 and 2.05. Doubts: the gas sometimes reacted with the film in DFT; a cell's value may be too low; a lower path may have been missed; in DFT the gas reacts on its path.", "r²SCAN+rVV10": 2.05, "rev-vdW-DF2": 2.04, "PBE0-D3(BJ)": 1.9, "r²SCAN": 2.02}, {"member": "amorphous silicon oxycarbide with 9% C and no H", "r²SCAN+rVV10": 0.26, "PBE0-D3(BJ)": 0.24, "r²SCAN": 0.26}, {"member": "amorphous sp²-bonded BN", "note": "In 5 of 5 cells, r²SCAN+rVV10 gives 1.53, 0.63, 2.38, 1.70 and 0.62. Doubts: the gas sometimes reacted with the film in DFT; in DFT the gas reacts on its path.", "r²SCAN+rVV10": 1.53, "rev-vdW-DF2": 1.38, "PBE0-D3(BJ)": 1.47, "r²SCAN": 1.55}, {"member": "borophosphosilicate glass with three B and two P to 14 Si", "note": "In 5 of 5 cells, r²SCAN+rVV10 gives 0.36, 0.62, 0.54, 0.30 and 0.27. Doubts: a cell's value may be too low.", "r²SCAN+rVV10": 0.36, "r²SCAN": 0.36}, {"member": "borosilicate glass with four B to 15 Si", "note": "In 5 of 5 cells, r²SCAN+rVV10 gives 0.21, 0.46, 0.52, 0.39 and 0.57. Doubts: a cell's value may be too low.", "rev-vdW-DF2": 0.47, "r²SCAN": 0.48}, {"member": "densified amorphous SiO₂"}, {"member": "fluorosilicate glass (SiOF) with 7% F", "note": "In 5 of 5 cells, r²SCAN+rVV10 gives 0.36, 0.31, 0.51, 0.23 and 0.15.", "r²SCAN+rVV10": 0.31, "rev-vdW-DF2": 0.36, "r²SCAN": 0.32}, {"member": "hydrogenated amorphous carbon (a-C:H) with 36% H", "note": "In 5 of 5 cells, r²SCAN+rVV10 gives 0.72, 0.50, 0.90, 0.77 and 0.78.", "PBE0-D3(BJ)": 0.68}, {"member": "hydrogenated amorphous silicon carbide (SiC:H) with 42% H", "note": "In 5 of 5 cells, r²SCAN+rVV10 gives 0.88, 0.87, 0.47, 0.93 and 0.53."}, {"member": "hydrogenated amorphous silicon carbonitride (SiCN:H) with 21% H", "note": "In 5 of 5 cells, r²SCAN+rVV10 gives 0.99, 1.63, 0.74, 1.83 and 0.39. Doubts: the gas sometimes reacted with the film in the learned potential.", "rev-vdW-DF2": 1.04, "r²SCAN": 0.97}, {"member": "hydrogenated amorphous silicon carbonitride (SiCN:H) with 39% H", "note": "In 5 of 5 cells, r²SCAN+rVV10 gives 0.15, 0.34, 0.26, 0.17 and 0.77. Doubts: a relaxation failed.", "r²SCAN+rVV10": 0.26, "PBE0-D3(BJ)": 0.22, "r²SCAN": 0.26}, {"member": "hydrogenated amorphous silicon nitride (SiN:H) with 20% H", "note": "In 5 of 5 cells, r²SCAN+rVV10 gives 0.67, 1.53, 0.90, 1.71 and 0.61."}, {"member": "hydrogenated amorphous silicon, with 10% H", "note": "Doubts: the gas sometimes reacted with the film in DFT; a lower path may have been missed; a cell's highest top wasn't reached.", "PBE0-D3(BJ)": 1.04}, {"member": "organosilicate glass (SiCOH) with CH₂ as a quarter of its bridges", "note": "In 5 of 5 cells, r²SCAN+rVV10 gives 0.45, 0.35, 0.18, 0.23 and 0.57.", "r²SCAN+rVV10": 0.35, "rev-vdW-DF2": 0.44, "PBE0-D3(BJ)": 0.36, "r²SCAN": 0.37}, {"member": "organosilicate glass (SiCOH) with one methyl group to each Si", "note": "In 5 of 5 cells, r²SCAN+rVV10 gives 0.18, 0.34, 0.27, 0.16 and 0.24.", "r²SCAN+rVV10": 0.24, "rev-vdW-DF2": 0.26, "PBE0-D3(BJ)": 0.24, "r²SCAN": 0.24}, {"member": "organosilicate glass (SiCOH) with one methyl group to three Si", "note": "In 5 of 5 cells, r²SCAN+rVV10 gives 0.20, 0.14, 0.44, 0.26 and 0.34. Doubts: a lower path may have been missed.", "r²SCAN+rVV10": 0.26, "rev-vdW-DF2": 0.3}, {"member": "organosilicate glass (SiCOH) with two methyl groups to three Si", "note": "In 5 of 5 cells, r²SCAN+rVV10 gives 0.38, 0.14, 0.17, 0.09 and 0.30.", "r²SCAN+rVV10": 0.17, "rev-vdW-DF2": 0.2, "PBE0-D3(BJ)": 0.17, "r²SCAN": 0.16}, {"member": "phosphosilicate glass with one P to eight Si", "note": "In 5 of 5 cells, r²SCAN+rVV10 gives 0.63, 0.48, 0.57, 0.38 and 0.39.", "r²SCAN+rVV10": 0.48, "PBE0-D3(BJ)": 0.48, "r²SCAN": 0.48}, {"member": "porous organosilicate glass (SiCOH) with two methyl groups to three Si", "note": "In 5 of 5 cells, r²SCAN+rVV10 gives 0.06, 0.06, 0.04, 0.09 and 0.03. Doubts: a lower path may have been missed; a cell's value may be too low.", "r²SCAN+rVV10": 0.06, "rev-vdW-DF2": 0.04, "PBE0-D3(BJ)": 0.05, "r²SCAN": 0.03}, {"member": "silicon-rich hydrogenated amorphous silicon nitride (SiN:H) with 13% H", "note": "In 5 of 5 cells, r²SCAN+rVV10 gives 2.73, 2.22, 1.53, 1.57 and 1.33. Doubts: a relaxation failed; a lower path may have been missed.", "r²SCAN+rVV10": 1.57, "rev-vdW-DF2": 1.53, "PBE0-D3(BJ)": 1.48, "r²SCAN": 1.56}]}]}